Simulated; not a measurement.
{"what": "Modifying a surface, as before an etch: added F, on bare Si(100), with buckled dimers (p(2×2))", "coverage": "2 F atoms in the cell, which is 1.7 per nm², or 1/4 for each (1×1) cell of the unreconstructed face", "series": "The coverage changes, through 2, 4, 6, 8, 10, 12, 16 and 20 in the cell.", "method": "Plane-wave PAW DFT in our DFT code, with a smooth cutoff centred on 570 eV, a Γ-centred 3×3 mesh, a dipole correction, and Gaussian smearing of 0.02 eV, extrapolated to zero. Slabs and gases were relaxed in r²SCAN+rVV10. RPBE, rev-vdW-DF2 and HSE06 are single points on the r²SCAN+rVV10 structures and lattice, and of those only rev-vdW-DF2 has dispersion. The cell keeps the untreated lattice, so a modified layer can be strained. Energies have no zero-point, thermal or spin–orbit terms, and none is a barrier. Each slab's energy had a search for lower electronic states, spin-polarised ones included (a lighter one in HSE06). Each gas is the lowest of a few shapes, in each functional's own lowest spin, which needn't be the measured ground state.", "starting_surface": "H₁₆Si₅₆, over 118.2 Å². The slab was cut from the bulk crystal, with 7 atomic layers and an H-capped back. The lowest 2 layers and their H are held. The p(2×2) buckling stands in for the real face's closely related c(4×2).", "search": "Basin hopping with short anneals, on the learned potentials PET-MAD-XS and PET-MAD-S (1.6), which have no spin, tried 4,553 structures, with the added atoms on the surface, in its bonds and beneath it. The lowest structures on like materials and with other added elements were also tried here, first on a learned potential. The surface's own atoms could move, but none was added or lost. A structure didn't count if a molecule had come off, if two like added atoms had bonded, if one lay among the held atoms, or if it stood over 6 Å above the starting top. DFT calculated 12 of them and relaxed 5, with PET-MAD-S choosing the optimiser's steps. The lowest in this cell needn't be the real surface's form, nor one that it can reach.", "known_errors": "This kind's check against measurements passed for structures, and missed for energies and levels. In r²SCAN+rVV10, 25 bond lengths of adatoms on metals, Si and Ge were off by a mean 1.3% (0.03 Å), and the commonest site was right in all 30 layers, though for I on Ni(100) the lowest structure was a rebuilt one, and not the measured overlayer. It overbound H, O, Cl and I on metals by a mean 12% of the bond to the free atom (0.41 eV in 14 cases, against a mark of 8%), and by 28% in the four with a halogen. On those 14, rev-vdW-DF2 erred by 12% and RPBE by 5%. They take the lowest calculated coverage, which can be below the measured one. In r²SCAN+rVV10, eight changes of a work function, ionisation energy or electron affinity were off by a mean 38% (0.51 eV, against a mark of 25%), and 11 of 12 measured signs were right. The largest error was 87% (2.6 eV), for O on diamond, where the search found a rebuilt layer that the real surface needn't have. No binding energy was checked on a semiconductor. Against nine measured enthalpies of reactions among main-group gases, the bare electronic energies were off by a mean 2% (0.16 eV) in r²SCAN+rVV10, 8% in RPBE, 5% in rev-vdW-DF2 and 2% in HSE06. Against four of tungsten's fluorides, which also lack spin–orbit coupling, r²SCAN+rVV10 overbound by a mean 7% (0.9 eV). Removal energies haven't been checked against measurements, and aren't etch rates. They can jump by several eV between coverages, with how well the hole heals. Of about 1,600 whose remaining atoms another calculation also reached, a fifth were over 10% lower with the rest in its lowest known form. RPBE's removal energies can be far below the others'. In one test each on Si, TiN and HfO₂, relaxing the slabs in RPBE at its own volume raised them by 1, 5 and 19% (up to 0.65 eV), which closed under a fifth of that difference. A second search, twice as hard and from another seed, ended over 0.05 eV a cell above or below the first in 3 of 78 plain overlayers, and in 33 of 76 rebuilt layers. Those 33 differed by a median 3% of the mean reaction energy (0.04 eV), and four by over 10%. On the same structures and one k-point, VASP differed from our DFT code by a mean 0.7% in both 173 reaction energies (0.01 eV) and 100 removal energies (0.03 eV).", "lowest_structure_in_r²SCAN+rVV10": "The added atoms lie on the surface, and break none of its back bonds.", "reaction_energies_eV (negative is downhill)": [{"reaction": "1/2 F₂(g) → F(surface)", "mean_from_the_starting_surface": {"r²SCAN+rVV10": -4.86, "RPBE": -4.37, "rev-vdW-DF2": -4.59, "HSE06": -4.77}, "methods_on_its_sign": "they agree"}, {"reaction": "F(g) → F(surface)", "mean_from_the_starting_surface": {"r²SCAN+rVV10": -5.72, "RPBE": -5.35, "rev-vdW-DF2": -5.76, "HSE06": -5.54}, "methods_on_its_sign": "they agree"}, {"reaction": "HF(g) → F(surface) + 1/2 H₂(g)", "mean_from_the_starting_surface": {"r²SCAN+rVV10": -2.05, "RPBE": -1.67, "rev-vdW-DF2": -1.88, "HSE06": -1.86}, "methods_on_its_sign": "they agree"}], "taking_off_an_atom": {"about": "The energy to take one atom of the surface into the gas, alone or with ligands from within 5 Å. PET-MAD-S ranked up to 12 unlike atoms that have enough within that reach, mostly with only their own and the nearest others, and DFT relaxed what the easiest of those left behind. That had no further search, so each value is an upper bound on its reaction's energy in this cell. A lone atom was taken from a modified site. Bonds and moves are net changes, since a like atom can drop into the hole. Only these products were tried.", "from_this_surface": [{"leaves_as": "SiF(g)", "its_unpaired_electrons_in_r²SCAN+rVV10": 1, "energy_eV": {"r²SCAN+rVV10": 5.73, "RPBE": 4.92, "rev-vdW-DF2": 5.25, "HSE06": 5.69}, "methods_on_the_sign": "they agree", "bonds_cut": {"Si–Si": 3, "Si–F": 1}, "its_ligands": "It had none of its 1 ligand, and took 1 from other atoms.", "atoms_tried": 9, "largest_move_of_the_rest_Å": 0.44}, {"leaves_as": "SiF₂(g)", "its_unpaired_electrons_in_r²SCAN+rVV10": 0, "energy_eV": {"r²SCAN+rVV10": 4.8, "RPBE": 3.82, "rev-vdW-DF2": 4.1, "HSE06": 4.72}, "methods_on_the_sign": "they agree", "bonds_cut": {"Si–Si": 3, "Si–F": 1}, "its_ligands": "It had 1 of its 2 ligands, and took 1 from other atoms.", "atoms_tried": 4, "largest_move_of_the_rest_Å": 0.83}], "from_the_starting_surface": [{"leaves_as": "Si(g)", "its_unpaired_electrons_in_r²SCAN+rVV10": 2, "energy_eV": {"r²SCAN+rVV10": 6.2, "RPBE": 5.56, "rev-vdW-DF2": 5.83, "HSE06": 6.2}, "methods_on_the_sign": "they agree", "bonds_cut": {"Si–Si": 3}, "atoms_tried": 4, "largest_move_of_the_rest_Å": 0.83}]}, "the_modified_layer": {"about": "All in r²SCAN+rVV10, as means over each group. For the surface's own atoms, two numbers are the values before and after the modification. Bonds are judged by distance. A back bond joins two of the starting surface's atoms, other than H and terminal groups, and counts as broken once it's 25% longer or another atom has gone into it. ICOHP (more negative for a stronger covalent bond, and not a bond energy) and the bond order ICOBI come from our DFT code's own, still provisional projection, and compare only between bonds of the same elements. Bader's charges are left out where their basins are in doubt. Löwdin's depend on the projection, and show only trends.", "added_atoms": [{"atoms": "2 F, bonded to 1 Si", "height_over_those_Å": 1.51, "Bader_charge_e": -0.88, "Löwdin_charge_e": -0.47, "F–Si": {"length_Å": 1.609, "ICOHP_eV": -8.02, "ICOBI": 0.65}}], "lowest_and_highest_added_atom_over_the_starting_top_Å": [1.22, 1.22], "mean_distance_to_the_nearest_like_added_atom_Å": {"F": 3.52}, "the_surface's_atoms": [{"atoms": "2 Si, bonded to 1 F of the added atoms", "rise_Å": 0.07, "Bader_charge_e": [-0.01, 0.87], "change_of_Löwdin_charge_e": 0.62, "back_bonds_an_atom": {"before": 3.0, "kept": 3.0}, "kept_back_bonds": {"to": "Si", "length_Å": [2.352, 2.376], "ICOHP_eV": [-5.59, -5.47], "ICOBI": [1.0, 0.873]}}], "broken_back_bonds_in_the_cell": 0}, "levels_eV": {"about": "The edges are the highest filled and lowest empty levels on the mesh, from the vacuum over the top face. The whole slab's are often states of its untreated back. They are a thin slab's, which may be surface states, and aren't the bulk's ionisation energy or electron affinity.", "edges": {"r²SCAN+rVV10": {"before": {"whole_slab": [-5.34, -4.99]}, "after": {"whole_slab": [-5.64, -5.1]}}, "HSE06": {"before": {"whole_slab": [-5.5, -4.79]}, "after": {"whole_slab": [-5.83, -4.93]}}}, "rise_of_the_vacuum_level_over_the_held_atoms'_potential": {"r²SCAN+rVV10": 0.3, "RPBE": 0.3, "rev-vdW-DF2": 0.31, "HSE06": 0.33}}, "other_structures": {"others_that_r²SCAN+rVV10_relaxed_to_within_0.01_to_0.2_eV_a_cell": 1}, "structure": {"about": "Relaxed in r²SCAN+rVV10, in Cartesian Å, and without its 48 deepest atoms.", "cell": [[10.872, 0.0, 0.0], [0.0, 10.872, 0.0], [0.0, 0.0, 29.0]], "added": ["F 8.30 5.29 12.44", "F 10.79 2.79 12.44"], "others": ["Si 3.17 10.42 11.23", "Si 7.75 0.43 11.20", "Si 2.29 5.84 11.19", "Si 8.71 4.88 10.94", "Si 10.42 3.17 10.92", "Si 4.74 8.85 10.51", "Si 6.15 1.95 10.49", "Si 0.76 7.44 10.49", "Si 4.07 1.20 9.78", "Si 1.52 9.52 9.77", "Si 6.80 9.66 9.77", "Si 3.93 6.79 9.77", "Si 1.33 4.19 9.76", "Si 9.40 1.39 9.76", "Si 9.56 6.71 9.72", "Si 6.88 4.03 9.71", "Si 2.73 2.72 8.51", "Si 0.00 10.86 8.51", "Si 8.15 8.17 8.49", "Si 5.42 5.44 8.49", "Si 5.44 10.87 8.24", "Si 2.72 8.15 8.24", "Si 0.01 5.39 8.23", "Si 8.20 2.71 8.23"]}, "second_search": {"method": "A random sample of series was searched again, twice as hard and from another seed, with the same DFT. The rest of this record is the first search's.", "lowest_structure_in_r²SCAN+rVV10": "The added atoms lie on the surface, and break none of its back bonds.", "mean_energy_of 1/2 F₂(g) → F(surface), eV": {"r²SCAN+rVV10": -4.86, "RPBE": -4.37, "rev-vdW-DF2": -4.59}, "rise_of_the_vacuum_level_eV": {"r²SCAN+rVV10": 0.29, "RPBE": 0.29, "rev-vdW-DF2": 0.31}}, "run_times": ["r²SCAN+rVV10 relaxation of the starting surface in our DFT code, with other functionals' single points (72 atoms): 426 s on 16 vCPUs (AMD EPYC).", "r²SCAN+rVV10 relaxations of a gas in our DFT code, with other functionals' single points, 7 runs (1 to 3 atoms): 29 to 1,851 s each on 8 vCPUs (AMD EPYC).", "r²SCAN+rVV10 relaxations with the treatment undone, in our DFT code (72 atoms): 396 s on 16 vCPUs (AMD EPYC).", "r²SCAN+rVV10 relaxations of the surfaces that products leave behind, in our DFT code, with other functionals' single points, 3 runs (71 to 72 atoms): 1,084 to 9,100 s each on 16 vCPUs (AMD EPYC, Intel Xeon).", "HSE06 single points in our DFT code, from r²SCAN+rVV10's states, 2 runs (71 atoms): 52 to 61 s each on one H200.", "basin hopping on the learned potentials PET-MAD-XS and PET-MAD-S (1.6), 4 runs (74 atoms): 575 to 1,417 s each on 16 vCPUs (AMD EPYC, Intel Xeon).", "r²SCAN+rVV10 relaxations of a coverage's candidates in our DFT code, with other functionals' single points, 2 runs (74 atoms): 2,274 to 2,546 s each on 16 vCPUs (AMD EPYC).", "relaxations with a learned potential, and not DFT, 2 runs (74 atoms): 1 s each on one shared H100.", "HSE06 single points in our DFT code, from r²SCAN+rVV10's states (72 atoms): 44 s on one H100."]}